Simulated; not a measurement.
{"formula": "Cd(VO)2(PO4)2", "space_group": "Fdd2", "property": "barrier to an ion's migration", "of": {"ion": "Cd", "charge": 2, "mechanism": "vacancy", "path": "the easiest"}, "method": {"name": "r²SCAN+U (U = 1 eV on V) in a supercell, on paths from nudged elastic bands in the learned potential PET-OMat", "program": "The DFT code, with UPET 0.3.1 and ASE 3.30 for the paths", "known_error": ""}, "notes": ["The barrier is the least energy, above the lowest form of one isolated vacancy, at which the hops that were found join into an endless path. The energy to make the vacancy, its binding to other defects, and zero-point motion are left out.", "The supercell has 90 atoms and repeats every 9.8 Å, with the crystal's lattice held. The vacancy is made by removing Cd²⁺, against a uniform background charge, so no polaron goes with it.", "The potential's own figures and the size corrections come from structures that the learned potential PET-OMat relaxed and DFT didn't. The potential was trained on PBE, and has no notion of charge.", "Each energy has its own size correction, for the strain between the defect and its periodic copies, which the potential finds in a cell of 270 atoms. By a sum over point charges, the charge's interaction with its copies makes the barrier too high by about 2.2 eV divided by the static permittivity, which wasn't calculated.", "The search follows a limited number of forms and hops, and can miss a lower path.", "Fixed settings of the search for hops, unless a run says otherwise: BFGS relaxes the defect's forms to 0.015 eV/Å or for 150 steps, whichever comes first. Each hop is first relaxed halfway along, in up to 5 of the roomiest ways past the atoms in between. Only hops that may bear on a barrier, and a few more, get a band, by one of those ways. Another way gets one only if its middle lies below that band's top, so a lower way can be missed. A band starts with 5 to 9 images between its ends, and has springs of 1 eV/Å² and the improved tangent. FIRE moves it to 0.3 eV/Å or for 25 steps, and then, with its top image climbing and looser limits for the others, to 0.04 eV/Å or for 80 steps. A band that passes a resting place is split there. A top image that hasn't settled is then moved on its own, by BFGS. A hop is given up if its ends relax to other places, if over 0.12 eV/Å is left on its top image, or if an atom jumps over 2.2 Å between images. In a larger cell BFGS relaxes each form and saddle to 0.01 eV/Å or for 110 steps, with a saddle kept from moving along its unstable mode, or along its band if none is found. It counts as lost there if its fastest atom's distance to one of its 4 nearest neighbours changes by over 0.3 Å. Any band still running 120 minutes into the search is stopped, and so is any relaxation at 180 minutes.", "Fixed settings of the denser bands in PET-OMat: up to 12 hops that still have no saddle, and may decide the easiest path or the barrier that was asked for, get such bands from two starts, and keep the lower. Those have 7 to 35 images between their ends, whatever number the run has set, and springs of 5 eV/Å². FIRE moves them whole for up to 250 steps, and only then do their top images climb, by BFGS. They are given up 220 minutes into the search, and in this potential the search's other two limits on time are 180 minutes longer than usual.", "Fixed settings of DFT's correction of a hop: it takes up to 10 quasi-Newton steps, which start from the potential's force constants and move no atom over 0.2 Å. They end once the next is predicted to change the energy by under 0.02 eV, or 0.06 after the last that is allowed, and that change is added. A saddle whose first forces reach 0.15 eV/Å (rms) is also tested by a step off it, if any step is left.", "The remaining notes are on the crystal's structure and ground state.", "r²SCAN+U can choose the wrong magnetic order, or give one to a crystal that really has none.", "A U can give moments to a compound with one d electron that really has none, as it does the metal SrVO₃, and VO₂, whose ions really pair."], "caution": "Some of these results are doubtful; see the notes after them.", "structure": {"cell": {"a": 11.474, "b": 15.952, "c": 7.174}, "sites": [["Cd", "8a", 0, 0, 0], ["V", "16b", 0.1114, 0.1186, 0.6067], ["P", "16b", 0.0003, 0.2082, 0.9947], ["O", "16b", -0.0005, 0.0824, 0.492], ["O", "16b", 0.012, 0.1496, 0.8272], ["O", "16b", 0.0139, 0.3472, 0.6673], ["O", "16b", 0.1065, 0.2331, 0.4731], ["O", "16b", 0.1098, 0.2646, 0.015]], "relaxed_in": "r²SCAN+U (U = 1 eV on V)", "starting_structure": "a measured one from the Crystallography Open Database"}, "values": {"barrier_eV": 2.95, "path_crosses_the_crystal": "in all three directions", "hops_calculated_in_DFT": [{"between": "two Cd sites", "length_Å": 5.23, "direction": "along ⟨111⟩", "saddle_above_the_lowest_form_eV": 2.95}], "neighbours_of_the_moving_ion": {"at_the_limiting_saddle": "3 O at 2.03 to 2.37 Å, 1 more O at 2.44 Å and 2 P at 2.48 to 2.67 Å", "nearest_other_atom_there": "O at 2.55 Å", "nearest_O_there_had_they_not_moved": "1.50 to 2.23 Å", "nearest_O_when_it_is_on_its_lattice_site": "6 at 2.31 to 2.69 Å"}, "size_correction_in_the_barrier_eV": -0.21, "by_the_learned_potential_alone": {"barrier_eV": 2.95, "energies_along_the_limiting_hop_without_size_correction_eV": [0.0, 0.22, 0.88, 1.75, 2.7, 3.16, 2.7, 1.83, 0.98, 0.24, 0.0], "limiting_hop_bows_by_Å": 0.4}}, "ground_state": {"method": "r²SCAN+U", "program": "dft", "energy_above_hull_meV_per_atom": 0, "magnetic_order": "ferromagnetic", "kind_of_order_is_decided_in_this_method": false}, "notes_on_the_results": {"notes": ["The supercell's net moment is 12.0 μB with the vacancy at rest, and 12.0 at the saddle. Each was started from one pattern of spins, and other states of the spins or orbitals, which weren't searched, could shift the barrier.", "On the potential's vacancy and saddle, r²SCAN+U found forces of 0.24 eV/Å (rms). Relaxing them in r²SCAN+U moved atoms by up to 0.06 Å. That took 1 step for the vacancy and 2 steps for the saddle.", "Of 4 candidate hops, the potential has a finished band for 2. The search dropped 1 of the 4 beforehand, for lying over about 5 eV halfway or for sliding to another resting place. With no correction for the cell's size, it has the limiting hop's top at 3.16 eV. The lowest hop that this calculation left to the potential is one of 7.17 Å along c, with its top at 4.18 eV. Those with no finished band include one of 7.29 Å, whose roughly relaxed middle lies at 4.46 eV.", "To the potential this lattice is squeezed, with a mean pressure of 5.5 GPa, which can shift its own values. PET-OMat learned the oxides and fluorides of V with a Hubbard U. PET-OMat takes no spins as input, and learned mostly from parallel ones.", "In the supercell the potential has 3.16 eV for the saddle that limits its own easiest path, and on the same structures, with no atom moved, a second potential, MACE-MPA-0, has 2.97 eV.", "The remaining notes are on the crystal's structure and ground state.", "The magnetic order is undecided, since the lowest states are too close to rank with confidence.", "The gap depends on the order: in r²SCAN+U and on the same k-points, another state, with opposed spins and no net moment, has a gap that is 0.06 eV wider."]}, "run_times": {"this_property": ["The learned potential PET-OMat, relaxations and nudged elastic bands for a vacancy's hops, then single points of the smaller cell in MACE-MPA-0 (89 atoms, at least 2 paths, minima and saddles relaxed again with 269 atoms): 16 min on 16 vCPUs (AMD EPYC).", "The learned potential PET-OMat, finite-difference Hessian to precondition DFT's steps, 2 runs (89 atoms): 76 to 82 s each on 4 vCPUs (AMD EPYC).", "r²SCAN+U single point, 6 runs (89 atoms, 1 k-point, spin-polarised, charged cell): 97 s to 1.9 min each on 4 vCPUs (Intel Xeon), summing to 11 min.", "Together these used 5.1 vCPU-hours."]}}